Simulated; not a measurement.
{"formula": "CoFeRh4S8", "space_group": "F-43m", "property": "vacancy", "of": {"defect": "S vacancy", "site": ["S", "16e", 0.385, 0.385, 0.385], "charge": 0}, "method": {"name": "r²SCAN supercell, relaxed in a fixed cell", "program": "dft", "known_error": "In 25 pure metals the vacancy's energy was 0.3 eV from the measured one on average and up to 1.1 eV off, and five vacancies other than O's in compounds with a gap were 0.2 to 1.1 eV too low; no alloy or metallic compound was checked, and of magnetic compounds only two oxides, whose O vacancies were 0.3 and 0.9 eV too high."}, "notes": ["It is in a ferrimagnetic supercell of 84 atoms that repeats every 12.1 Å.", "In the compound the chemical potential of S is at most its element's, and wherever it is lower, the vacancy costs less by as much.", "Only the neutral defect was calculated, though in a crystal with a gap a charged one may cost less.", "An element's sites are numbered in the order in which the structure lists them.", "The remaining notes are on the crystal's structure and ground state.", "r²SCAN's large moments can open a gap in a chalcogenide or pnictide of Fe, Co or Ni that is really a metal, as FeSe is, though a real gap may also be over twice as wide.", "r²SCAN can choose the wrong magnetic order, or give one to a crystal that really has none."], "caution": "The crystal's structure or ground state is in some doubt; see the notes after the results.", "values": {"formation_energy_with_its_atom_put_in_its_element_eV": 2.86, "the_same_with_no_atom_moved_eV": 3.07, "element_as": "orthorhombic S₈ (space group Fddd)", "change_of_net_moment_muB": 0.0}, "structure": {"cell": {"a": 9.857}, "sites": [["Co", "4a", 0, 0, 0], ["Fe", "4c", 0.25, 0.25, 0.25], ["Rh", "16e", 0.625, 0.625, 0.625], ["S", "16e", 0.385, 0.385, 0.385], ["S", "16e", 0.8658, 0.8658, 0.8658]], "relaxed_in": "r²SCAN", "starting_structure": "a calculated one from the Alexandria database"}, "ground_state": {"method": "r²SCAN", "program": "dft", "energy_above_hull_meV_per_atom": 0, "magnetic_order": "ferrimagnetic"}, "notes_on_the_results": {"notes": ["Of the sites that DFT relaxed, the cheapest is S1.", "Relaxing moves the nearest atoms: 1 Fe by 0.11 Å outwards; 3 Rh by 0.04 Å inwards.", "The crystal's gap in r²SCAN is 0.21 eV, and the vacancy leaves no level deep in it, and no free electrons or holes. Its filled levels lie in the valence band or near it, so any electrons that it frees lie that low, which doesn't rule out a deep donor.", "A learned potential (PET-OMat) gave DFT its first guesses, and found no other low minimum by pushing the atoms around this vacancy. Also relaxed: S2, at the same energy (its largest move is Co's 0.09 Å).", "The remaining notes are on the crystal's structure and ground state.", "A distortion to a lower symmetry strains the crystal by up to 0.2% and shifts atoms by up to 0.01 Å, which is averaged out in the structure that is given."]}, "run_times": {"this_property": ["The learned potential PET-OMat, relaxations of a supercell with a vacancy (83 atoms, 2 defect positions): 72 s on 16 vCPUs (AMD EPYC).", "r²SCAN relaxation in a fixed cell, 3 runs (8 k-points, spin-polarised): from 2.4 min (84 atoms, 4 steps) to 3.9 min (83 atoms, 5 steps) on 16 vCPUs (AMD EPYC), summing to 9.4 min.", "r²SCAN single point, 5 runs (83 atoms, spin-polarised): from 95 s (8 k-points) to 8.1 min (3×3×3 k-mesh) on 16 vCPUs, summing to 21 min.", "r²SCAN single point, 2 runs (14 atoms, spin-polarised): 45 s (48 k-points) and 2.1 min (162 k-points) on 4 vCPUs (AMD EPYC).", "Together these used 8.7 vCPU-hours.", "Its runs, timed or not, include those on the perfect crystal, but not any shared ones behind its element's energy."]}}